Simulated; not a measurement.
{"series": "Sn adatoms at steps of Mg", "what_changes": "the step", "about": "These values are gathered from the members' own records, and the series may have further members that aren't given here. A pair of members is compared in the methods that have both. The methods disagree on it if two put it in opposite orders, each by more than any stated margin, and it's otherwise too close to tell if one is within that margin. Signs are counted likewise. A percentage is null where the mean size is within the margin. Agreement between methods doesn't show that they're right.", "quantities": [{"quantity": "barrier for hopping along the step's foot, in eV", "methods_and_checks": ["Plane-wave PAW in the DFT code. Sites and paths were searched on a learned potential that was corrected to each member's first method, and were converged in every semilocal one, while any hybrid's values are single points. The steps lie only four to six rows apart, and wider terraces weren't tried. That, the slab's thinness and its k-mesh can each move a small value by a large part of itself. A barrier for hopping is the highest saddle on the lowest route that was found from the adatom's lowest site to a copy of it, less that site's energy. Against 5 measured barriers along steps, r²SCAN+rVV10's median error is 35% (0.27 eV), and against 10 measured Ehrlich–Schwoebel barriers it is 0.15 eV (120% of their mean size), with 0.68 eV the worst. PBEsol's are 39% and 136%, and RPBE's 30% and 98%. Always guessing the median measured value would err by 18% and 0.05 eV (44%), so both miss our marks. It was noticed afterwards that one measured descent probably counts from a trap at the step's brink. Counted so, r²SCAN+rVV10's median error falls to 0.10 eV (85%), which still misses. Real steps have kinks, at which descent can be easier."], "members": [{"member": "a B step (with a triangular microfacet) of Mg(0001)", "r²SCAN+rVV10": 0.353, "PBEsol": 0.329, "RPBE": 0.303}, {"member": "an A step (with a square microfacet) of Mg(0001)", "r²SCAN+rVV10": 0.588, "PBEsol": 0.51, "RPBE": 0.479}], "agreement": {"margin": 0.02, "all methods": {"on_each_member's_sign": {"agree": 2, "disagree": 0}, "on_each_pair's_order": {"agree": 1, "disagree": 0}}, "PBEsol against r²SCAN+rVV10": {"on_each_member's_sign": {"agree": 2, "disagree": 0}, "on_each_pair's_order": {"agree": 1, "disagree": 0}, "mean_difference": -0.051, "mean_absolute_difference_as_percent_of_the_mean_size": 10.8, "mean_absolute_difference_in_changes_between_members_as_percent_of_their_mean_size": 23.0}, "RPBE against r²SCAN+rVV10": {"on_each_member's_sign": {"agree": 2, "disagree": 0}, "on_each_pair's_order": {"agree": 1, "disagree": 0}, "mean_difference": -0.0795, "mean_absolute_difference_as_percent_of_the_mean_size": 16.9, "mean_absolute_difference_in_changes_between_members_as_percent_of_their_mean_size": 25.1}}}, {"quantity": "Ehrlich–Schwoebel barrier, by a hop, in eV", "methods_and_checks": ["Plane-wave PAW in the DFT code. Sites and paths were searched on a learned potential that was corrected to each member's first method, and were converged in every semilocal one, while any hybrid's values are single points. The steps lie only four to six rows apart, and wider terraces weren't tried. That, the slab's thinness and its k-mesh can each move a small value by a large part of itself. An Ehrlich–Schwoebel barrier is the descent's saddle less that of the terrace's hop. Against 5 measured barriers along steps, r²SCAN+rVV10's median error is 35% (0.27 eV), and against 10 measured Ehrlich–Schwoebel barriers it is 0.15 eV (120% of their mean size), with 0.68 eV the worst. PBEsol's are 39% and 136%, and RPBE's 30% and 98%. Always guessing the median measured value would err by 18% and 0.05 eV (44%), so both miss our marks. It was noticed afterwards that one measured descent probably counts from a trap at the step's brink. Counted so, r²SCAN+rVV10's median error falls to 0.10 eV (85%), which still misses. Real steps have kinks, at which descent can be easier."], "members": [{"member": "a B step (with a triangular microfacet) of Mg(0001)", "r²SCAN+rVV10": 0.567, "PBEsol": 0.565, "RPBE": 0.447}, {"member": "an A step (with a square microfacet) of Mg(0001)", "r²SCAN+rVV10": 0.486, "PBEsol": 0.489, "RPBE": 0.385}], "agreement": {"margin": 0.02, "all methods": {"on_each_member's_sign": {"agree": 2, "disagree": 0}, "on_each_pair's_order": {"agree": 1, "disagree": 0}}, "PBEsol against r²SCAN+rVV10": {"on_each_member's_sign": {"agree": 2, "disagree": 0}, "on_each_pair's_order": {"agree": 1, "disagree": 0}, "mean_difference": 0.0005, "mean_absolute_difference_as_percent_of_the_mean_size": 0.5, "mean_absolute_difference_in_changes_between_members_as_percent_of_their_mean_size": 6.2}, "RPBE against r²SCAN+rVV10": {"on_each_member's_sign": {"agree": 2, "disagree": 0}, "on_each_pair's_order": {"agree": 1, "disagree": 0}, "mean_difference": -0.11, "mean_absolute_difference_as_percent_of_the_mean_size": 21.0, "mean_absolute_difference_in_changes_between_members_as_percent_of_their_mean_size": 23.5}}}, {"quantity": "Ehrlich–Schwoebel barrier, by exchange, in eV", "methods_and_checks": ["Plane-wave PAW in the DFT code. Sites and paths were searched on a learned potential that was corrected to each member's first method, and were converged in every semilocal one, while any hybrid's values are single points. The steps lie only four to six rows apart, and wider terraces weren't tried. That, the slab's thinness and its k-mesh can each move a small value by a large part of itself. An Ehrlich–Schwoebel barrier is the descent's saddle less that of the terrace's hop. Against 5 measured barriers along steps, r²SCAN+rVV10's median error is 35% (0.27 eV), and against 10 measured Ehrlich–Schwoebel barriers it is 0.15 eV (120% of their mean size), with 0.68 eV the worst. PBEsol's are 39% and 136%, and RPBE's 30% and 98%. Always guessing the median measured value would err by 18% and 0.05 eV (44%), so both miss our marks. It was noticed afterwards that one measured descent probably counts from a trap at the step's brink. Counted so, r²SCAN+rVV10's median error falls to 0.10 eV (85%), which still misses. Real steps have kinks, at which descent can be easier."], "members": [{"member": "a B step (with a triangular microfacet) of Mg(0001)", "r²SCAN+rVV10": -0.28, "PBEsol": -0.088, "RPBE": -0.226}, {"member": "an A step (with a square microfacet) of Mg(0001)", "r²SCAN+rVV10": -0.213, "PBEsol": -0.211, "RPBE": -0.161}], "agreement": {"margin": 0.02, "all methods": {"on_each_member's_sign": {"agree": 2, "disagree": 0}, "on_each_pair's_order": {"agree": 0, "disagree": 1}}, "PBEsol against r²SCAN+rVV10": {"on_each_member's_sign": {"agree": 2, "disagree": 0}, "on_each_pair's_order": {"agree": 0, "disagree": 1}, "mean_difference": 0.097, "mean_absolute_difference_as_percent_of_the_mean_size": 39.4, "mean_absolute_difference_in_changes_between_members_as_percent_of_their_mean_size": 283.6}, "RPBE against r²SCAN+rVV10": {"on_each_member's_sign": {"agree": 2, "disagree": 0}, "on_each_pair's_order": {"agree": 1, "disagree": 0}, "mean_difference": 0.053, "mean_absolute_difference_as_percent_of_the_mean_size": 21.5, "mean_absolute_difference_in_changes_between_members_as_percent_of_their_mean_size": 3.0}}}, {"quantity": "energy at the step's foot, from the terrace, in eV", "methods_and_checks": ["Plane-wave PAW in the DFT code. Sites and paths were searched on a learned potential that was corrected to each member's first method, and were converged in every semilocal one, while any hybrid's values are single points. The steps lie only four to six rows apart, and wider terraces weren't tried. That, the slab's thinness and its k-mesh can each move a small value by a large part of itself. It is negative where the step's foot binds the adatom more strongly than the terrace does. It wasn't checked against measurements."], "members": [{"member": "a B step (with a triangular microfacet) of Mg(0001)", "r²SCAN+rVV10": -0.994, "PBEsol": -0.926, "RPBE": -0.801}, {"member": "an A step (with a square microfacet) of Mg(0001)", "r²SCAN+rVV10": -1.019, "PBEsol": -0.938, "RPBE": -0.813}], "agreement": {"margin": 0.02, "all methods": {"on_each_member's_sign": {"agree": 2, "disagree": 0}, "on_each_pair's_order": {"agree": 0, "disagree": 0, "too_close_to_tell": 1}}, "PBEsol against r²SCAN+rVV10": {"on_each_member's_sign": {"agree": 2, "disagree": 0}, "on_each_pair's_order": {"agree": 0, "disagree": 0, "too_close_to_tell": 1}, "mean_difference": 0.0745, "mean_absolute_difference_as_percent_of_the_mean_size": 7.4, "mean_absolute_difference_in_changes_between_members_as_percent_of_their_mean_size": 52.0}, "RPBE against r²SCAN+rVV10": {"on_each_member's_sign": {"agree": 2, "disagree": 0}, "on_each_pair's_order": {"agree": 0, "disagree": 0, "too_close_to_tell": 1}, "mean_difference": 0.199, "mean_absolute_difference_as_percent_of_the_mean_size": 19.8, "mean_absolute_difference_in_changes_between_members_as_percent_of_their_mean_size": 52.0}}}, {"quantity": "adsorption energy at the step's foot, in eV", "methods_and_checks": ["Plane-wave PAW in the DFT code. Sites and paths were searched on a learned potential that was corrected to each member's first method, and were converged in every semilocal one, while any hybrid's values are single points. The steps lie only four to six rows apart, and wider terraces weren't tried. That, the slab's thinness and its k-mesh can each move a small value by a large part of itself. An adsorption energy is from the clean slab and the free atom, and is negative where the atom binds. Against 26 measured adsorption energies of metal atoms, nearly all on metals, r²SCAN+rVV10's median error is 26% (0.53 eV; always guessing the measured median gives 15%), and it binds too strongly in 21. That misses our mark of 10%."], "members": [{"member": "a B step (with a triangular microfacet) of Mg(0001)", "r²SCAN+rVV10": -3.921, "PBEsol": -4.038, "RPBE": -3.278}, {"member": "an A step (with a square microfacet) of Mg(0001)", "r²SCAN+rVV10": -4.058, "PBEsol": -4.142, "RPBE": -3.38}], "agreement": {"margin": 0.02, "all methods": {"on_each_member's_sign": {"agree": 2, "disagree": 0}, "on_each_pair's_order": {"agree": 1, "disagree": 0}}, "PBEsol against r²SCAN+rVV10": {"on_each_member's_sign": {"agree": 2, "disagree": 0}, "on_each_pair's_order": {"agree": 1, "disagree": 0}, "mean_difference": -0.101, "mean_absolute_difference_as_percent_of_the_mean_size": 2.5, "mean_absolute_difference_in_changes_between_members_as_percent_of_their_mean_size": 24.1}, "RPBE against r²SCAN+rVV10": {"on_each_member's_sign": {"agree": 2, "disagree": 0}, "on_each_pair's_order": {"agree": 1, "disagree": 0}, "mean_difference": 0.66, "mean_absolute_difference_as_percent_of_the_mean_size": 16.6, "mean_absolute_difference_in_changes_between_members_as_percent_of_their_mean_size": 25.5}}}]}